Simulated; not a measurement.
{"series": "Guests put into the same voids of amorphous Pd₈₀Si₂₀, in which only the guest changes", "guest": "Ta", "host": "amorphous Pd₈₀Si₂₀", "what": "One extra Ta atom, put in turn into each cell's roomiest void and the roomiest that lies 4.5 Å or more from that, and the lowest way that was found out of the place in which it comes to rest. That can be the site of a host atom, which it has pushed away. These are single hops, often uphill or with neighbours moving too, and not a path across the film.", "method": "Plane-wave PAW DFT in our DFT code, in neutral cells at the host's own lattice, with a Gaussian smearing of 0.1 eV and no vibrational terms. r²SCAN relaxed the atoms to about 0.025 eV/Å, and ran climbing-image elastic bands to 0.06, at the one k-point (¼, ¼, ¼) and without the program's default test that a top has only one unstable direction. Its energies are single points with a search for lower electronic states, on a shifted 2×2×2 mesh, with a smooth cutoff centred on 510 eV, and are extrapolated to no smearing. PBEsol and RPBE have the same structures, scaled to the host's volume in that functional, with no relaxation or search of their own, so a very low barrier can come out negative. They start from r²SCAN's state, or for a foreign guest from V to Ni afresh, with a moment on it.", "search": "The learned potential PET-MAD-S 1.6 let the guest fall, up to six times, to any lower state that it found within 2 Å or behind a barrier under 0.3 eV. It then pulled it in up to 16 directions until it rested in a well 2 Å or more away, and relaxed up to six of those paths. r²SCAN ran up to four of the lowest. From r²SCAN's start, another learned potential then made bands to up to 32 points around the guest, and r²SCAN ran up to three of the lowest. Where r²SCAN met a lower start, both searches proposed again from there, for up to six rounds in all. r²SCAN's lowest band from the last start that moves the guest 1.8 Å or more is given, with any that ends in a well preferred.", "definitions": "The solution energy is the cell's with the guest, less the host's and that of an atom of the guest's element. Where the host relaxed to a lower state once the guest was taken out, that state is the reference (host_settled_by_eV). The barrier is the path's top over its start, and the top over the element is the sum of those two. Any settling of the glass along the path counts in its top and end. An element's reference is its crystal, relaxed in each functional: body-centred cubic Ta. A rate is (kT/h) exp(−barrier/kT), with that prefactor assumed, for a guest that is already at the start. It ignores the hop back, and so is no rate of diffusion. Neighbours lie within 0.45 Å of the sum of the two covalent radii. Charges and volumes are Bader's, and are null where the program warned of unstable basins at or beside the guest, and for Be, whose charges proved erratic. Moments are Hirshfeld's, and in a host that is otherwise no magnet a small one on the cell alone may be an artefact. atoms_near lists those within 3.6 Å of the guest, by their x, y and z from it in Å. band is at the one k-point, and gives each image's distance of the guest from its start in Å, and its energy in eV. Of the other bands, an unfinished one was usually stopped as too high, so its top is no saddle, and one to no well ends under 0.05 eV below its top. band's_warnings are the program's own codes. estimated_change_at_a_relaxed_volume_eV comes from the pressures and the bulk modulus, and isn't included in any value.", "lab_check": "This missed its check. In 16 scored cases in Pd–Cu–Si and Fe–Ni–B glasses, the main method's mean barrier was on average 58% from the measured activation energy of diffusion (as tabulated by Faupel et al., Rev. Mod. Phys., 2003), and too low in all, where our mark was 25%. So these single hops' barriers and rates shouldn't be taken for those of long-range diffusion. Changes between guests in one glass were off by a mean of 0.84 eV, or 95% of their measured size, and 29 of the 45 over 0.3 eV had the right sign. No solution energy was checked.", "known_errors": "Sites differ, so in nitrides and carbides a case's mean solution energy has a standard error of about 0.24 eV (34% of its typical size), and its mean barrier one of 0.23 eV (18%). In other hosts those are 0.16 eV (26%) and 0.18 eV (16%). A missed path leaves a barrier too high, and a missed site leaves a solution energy too high and usually its barrier too low. A settling of the glass that no run exposed counts as binding, and leaves a solution energy too low. The later rounds of the search lowered the first round's top by over 0.1 eV in 161 of 791 voids. In 5% of hops the motion across the top is chiefly the host's, so the barrier of the guest's own step may differ. In 15 cases, a search twice as hard from another seed moved 90 solution energies by a mean of 0.24 eV (31% of their mean size): 22 down and 14 up by over 0.1 eV, and at worst by 2.0. It moved 88 barriers by a mean of 0.29 eV (22% of their mean size): 22 down and 24 up by over 0.1 eV, and at worst by 2.5. It moved those 15 cases' mean barriers by a mean of 0.16 eV (12% of their mean size). Going from the one k-point to the mesh moved 1309 barriers of voids and vacancies by a mean of 0.05 eV (5% of their mean size), and a 3×3×3 mesh then moved 16 voids' barriers by a mean of 0.02 eV (1% of their mean size). VASP's r²SCAN, on the same structures, differed from 23 barriers by a mean of 0.005 eV (0.5% of their mean size). The test of a top's order left 13 voids' barriers unchanged, 12 of them in metallic glasses. Three more, in trial cells of nitrides, gave no comparison, as the repeat found a lower start. No larger cell was tried.", "the_host": {"cells": "3 periodic cells with no surface, chosen from four or five for a low energy and no strong Bragg peak, though so small a cell can be partly ordered or demixed. Learned potentials quenched them from the melt (NEP89, under 1 GPa, at about 2 and 8 K/ps). The learned PET-MAD-S 1.6 annealed each briefly and kept whichever of 490 or more local disturbances, swaps of unlike atoms among them, lowered it, and r²SCAN relaxed it to about zero stress. Such a glass can still settle further, and a deposited film can be more porous, less pure or crystalline.", "atoms_in_a_cell": {"Pd": 80, "Si": 20}, "in_r²SCAN_without_spin": {"density_g_cm3": 10.2, "one_cell's_rough_bulk_modulus_GPa": 170, "states_at_the_Fermi_level_per_eV_and_atom": 0.42, "mean_Bader_charges_e": {"Pd": -0.27, "Si": 1.08}}}, "over_the_voids": {"solution_energy_eV": {"count": 6, "mean": {"r²SCAN": -0.27, "PBEsol": -0.48, "RPBE": -0.34}, "r²SCAN's_range": [-0.85, 0.09], "r²SCAN's_standard_error": 0.13, "methods'_agreement_beyond_0.05_eV": {"on_each_member's_sign": {"agree": 5, "disagree": 1}, "on_each_pair's_order": {"agree": 13, "disagree": 0, "too_close_to_tell": 2}}}, "barrier_eV": {"count": 6, "mean": {"r²SCAN": 0.98, "PBEsol": 1.09, "RPBE": 0.87}, "r²SCAN's_range": [0.78, 1.21], "r²SCAN's_standard_error": 0.07, "methods'_agreement_beyond_0.05_eV": {"on_each_member's_sign": {"agree": 6, "disagree": 0}, "on_each_pair's_order": {"agree": 9, "disagree": 0, "too_close_to_tell": 6}}}, "top_over_the_element_eV": {"count": 6, "mean": {"r²SCAN": 0.7, "PBEsol": 0.61, "RPBE": 0.53}, "r²SCAN's_range": [0.35, 0.96], "r²SCAN's_standard_error": 0.08, "methods'_agreement_beyond_0.05_eV": {"on_each_member's_sign": {"agree": 6, "disagree": 0}, "on_each_pair's_order": {"agree": 11, "disagree": 2, "too_close_to_tell": 2}}}}, "voids": [{"cell": 1, "took_the_site_of_a_host_atom": "Pd", "solution_energy_eV": {"r²SCAN": -0.11, "PBEsol": -0.3, "RPBE": -0.2}, "barrier_eV": {"r²SCAN": 0.78, "PBEsol": 0.98, "RPBE": 0.67}, "top_over_the_element_eV": {"r²SCAN": 0.66, "PBEsol": 0.67, "RPBE": 0.47}, "end_over_start_eV": {"r²SCAN": 0.38, "PBEsol": 0.6, "RPBE": 0.29}, "log10_of_the_hop's_rate_per_s": {"100 °C": {"r²SCAN": 2.4, "PBEsol": -0.3, "RPBE": 3.8, "spread": 4.1}, "400 °C": {"r²SCAN": 7.3, "PBEsol": 5.8, "RPBE": 8.1, "spread": 2.3}}, "in_r²SCAN": {"start's_distance_from_the_void_Å": 2.1, "at_the_start": {"neighbours": {"Pd": {"count": 10, "shortest_Å": 2.5, "mean_Å": 2.77}, "Si": {"count": 1, "shortest_Å": 2.68, "mean_Å": 2.68}}, "charge_e": 1.61, "volume_Å³": 13.3, "moment_μB": 0.0, "atoms_near": "Pd 1.16 -1.27 1.82; Pd -2.49 0.63 0.29; Pd -1.44 -1.76 -1.36; Pd -0.67 0.83 2.43; Si 1.67 1.44 -1.51; Pd -0.64 2.36 -1.11; Pd -0.09 0.24 -2.75; Pd 1.83 1.64 1.27; Pd -1.70 -1.69 1.48; Pd 3.06 -0.38 0.05; Pd 2.04 -1.27 -2.13"}, "host_atoms_displaced_over_1_Å_at_the_start": {"Pd": 2, "Si": 1}, "rise_in_the_cell's_pressure_on_insertion_GPa": 2.24, "estimated_change_at_a_relaxed_volume_eV": {"solution_energy": -0.14, "barrier": -0.1}, "at_the_top": {"neighbours": {"Pd": {"count": 9, "shortest_Å": 2.48, "mean_Å": 2.68}, "Si": {"count": 2, "shortest_Å": 2.86, "mean_Å": 3.03}}, "charge_e": 1.66, "volume_Å³": 12.4, "moment_μB": 0.0, "atoms_near": "Pd -1.76 1.20 1.27; Pd 0.90 2.30 -0.52; Pd 0.07 -2.35 -1.01; Pd 2.21 -1.09 0.88; Pd 1.42 0.01 -2.22; Pd 0.73 0.61 2.46; Pd -0.33 -1.87 1.89; Pd -1.93 -0.33 -1.85; Si -1.68 2.10 -0.98; Si 3.02 0.82 -0.66; Pd -2.41 -2.19 0.05; Pd -0.59 1.67 -3.10"}, "moving_most_across_the_top": "the guest", "at_the_end": {"neighbours": {"Pd": {"count": 11, "shortest_Å": 2.53, "mean_Å": 2.75}, "Si": {"count": 1, "shortest_Å": 2.88, "mean_Å": 2.88}}, "charge_e": 1.68, "volume_Å³": 12.4, "moment_μB": 0.0}, "jump_Å": 2.2, "neighbours_left_behind": 4, "other_atoms_that_moved_over_1_Å": ["Pd 2.5", "Pd 1.4", "Pd 1.0", "Pd 1.0"], "band": [[0.0, 0.0], [0.3, 0.18], [0.7, 0.42], [1.0, 0.65], [1.6, 0.84], [2.0, 0.73], [2.1, 0.68], [2.1, 0.58], [2.2, 0.59], [2.2, 0.5], [2.2, 0.28]], "other_bands'_tops_eV": ["0.92", "1.44", "1.10 (unfinished)", "1.19 (unfinished)", "1.80 (unfinished)"], "moved_with_spin": false, "rise_in_the_cell's_pressure_from_start_to_top_GPa": 0.7}}, {"cell": 1, "solution_energy_eV": {"r²SCAN": -0.26, "PBEsol": -0.43, "RPBE": -0.33}, "barrier_eV": {"r²SCAN": 1.01, "PBEsol": 1.01, "RPBE": 0.86}, "top_over_the_element_eV": {"r²SCAN": 0.76, "PBEsol": 0.58, "RPBE": 0.53}, "end_over_start_eV": {"r²SCAN": 0.79, "PBEsol": 0.74, "RPBE": 0.66}, "log10_of_the_hop's_rate_per_s": {"100 °C": {"r²SCAN": -0.8, "PBEsol": -0.8, "RPBE": 1.2, "spread": 2.0}, "400 °C": {"r²SCAN": 5.5, "PBEsol": 5.6, "RPBE": 6.7, "spread": 1.2}}, "in_r²SCAN": {"start's_distance_from_the_void_Å": 0.9, "at_the_start": {"neighbours": {"Pd": {"count": 10, "shortest_Å": 2.53, "mean_Å": 2.74}, "Si": {"count": 2, "shortest_Å": 2.81, "mean_Å": 2.82}}, "charge_e": 1.63, "volume_Å³": 12.5, "moment_μB": 0.0}, "host_atoms_displaced_over_1_Å_at_the_start": {"Si": 1}, "rise_in_the_cell's_pressure_on_insertion_GPa": 2.19, "estimated_change_at_a_relaxed_volume_eV": {"solution_energy": -0.13, "barrier": -0.06}, "at_the_top": {"neighbours": {"Pd": {"count": 11, "shortest_Å": 2.51, "mean_Å": 2.81}, "Si": {"count": 1, "shortest_Å": 2.84, "mean_Å": 2.84}}, "charge_e": 1.7, "volume_Å³": 12.8, "moment_μB": 0.0, "atoms_near": "Pd 0.49 -2.42 -0.43; Pd 1.71 -1.13 1.57; Pd 0.58 2.38 1.01; Pd -1.72 1.01 1.77; Pd -0.35 0.85 -2.51; Pd -2.00 -1.57 0.80; Pd 2.30 1.19 -0.74; Pd -2.53 0.51 -0.86; Si -1.44 2.44 -0.27; Pd -1.62 -1.88 -1.88; Pd 1.76 -0.87 -2.44; Pd 0.39 0.58 3.44; Si 2.78 -2.13 -0.47"}, "moving_most_across_the_top": "Si, 2.8 Å from the guest", "at_the_end": {"neighbours": {"Pd": {"count": 10, "shortest_Å": 2.56, "mean_Å": 2.73}, "Si": {"count": 1, "shortest_Å": 3.26, "mean_Å": 3.26}}, "charge_e": 1.69, "volume_Å³": 13.1, "moment_μB": 0.0}, "jump_Å": 2.24, "neighbours_left_behind": 6, "other_atoms_that_moved_over_1_Å": ["Pd 1.6", "Pd 1.6", "Pd 1.3", "Pd 1.3", "Pd 1.3", "Pd 1.2", "Pd 1.1", "Pd 1.1", "Pd 1.1", "Si 1.0", "Pd 1.0"], "band": [[0.0, 0.0], [0.1, 0.19], [0.2, 0.45], [0.2, 0.57], [0.5, 0.66], [1.1, 1.13], [1.8, 1.23], [1.9, 1.31], [2.1], [2.3, 1.18], [2.2, 1.06]], "other_bands'_tops_eV": ["1.36", "1.48 (unfinished)", "1.72 (unfinished)", "1.82 (unfinished)", "1.84 (unfinished)"], "moved_with_spin": false, "rise_in_the_cell's_pressure_from_start_to_top_GPa": 0.42}}, {"cell": 2, "solution_energy_eV": {"r²SCAN": -0.2, "PBEsol": -0.42, "RPBE": -0.25}, "barrier_eV": {"r²SCAN": 0.85, "PBEsol": 0.94, "RPBE": 0.78}, "top_over_the_element_eV": {"r²SCAN": 0.66, "PBEsol": 0.52, "RPBE": 0.53}, "end_over_start_eV": {"r²SCAN": -0.03, "PBEsol": 0.26, "RPBE": -0.11}, "log10_of_the_hop's_rate_per_s": {"100 °C": {"r²SCAN": 1.4, "PBEsol": 0.2, "RPBE": 2.3, "spread": 2.1}, "400 °C": {"r²SCAN": 6.8, "PBEsol": 6.1, "RPBE": 7.3, "spread": 1.2}}, "in_r²SCAN": {"start's_distance_from_the_void_Å": 0.4, "at_the_start": {"neighbours": {"Pd": {"count": 11, "shortest_Å": 2.52, "mean_Å": 2.78}, "Si": {"count": 2, "shortest_Å": 2.82, "mean_Å": 2.88}}, "charge_e": 1.65, "volume_Å³": 12.4, "moment_μB": 0.0}, "host_atoms_displaced_over_1_Å_at_the_start": {"Pd": 2, "Si": 2}, "rise_in_the_cell's_pressure_on_insertion_GPa": 2.01, "estimated_change_at_a_relaxed_volume_eV": {"solution_energy": -0.11, "barrier": -0.04}, "at_the_top": {"neighbours": {"Pd": {"count": 10, "shortest_Å": 2.5, "mean_Å": 2.78}, "Si": {"count": 2, "shortest_Å": 2.87, "mean_Å": 2.91}}, "charge_e": 1.64, "volume_Å³": 12.9, "moment_μB": 0.0, "atoms_near": "Pd -0.08 1.57 1.94; Pd 2.01 -0.78 1.36; Pd -0.45 2.03 -1.66; Pd -1.73 -0.28 -2.02; Pd -0.08 -2.34 -1.32; Pd -2.36 1.36 0.24; Pd -2.30 -1.44 0.44; Pd 2.48 0.07 -1.38; Si 0.62 -0.24 -2.79; Si -0.24 -0.74 2.84; Pd 2.36 2.02 0.52; Pd -0.30 -2.76 1.68; Si 1.55 -2.90 0.19"}, "moving_most_across_the_top": "the guest", "at_the_end": {"neighbours": {"Pd": {"count": 10, "shortest_Å": 2.49, "mean_Å": 2.74}, "Si": {"count": 2, "shortest_Å": 2.97, "mean_Å": 3.02}}, "charge_e": 1.67, "volume_Å³": 12.6, "moment_μB": 0.0}, "jump_Å": 2.43, "neighbours_left_behind": 6, "other_atoms_that_moved_over_1_Å": ["Pd 2.1", "Si 1.8", "Si 1.4", "Pd 1.4", "Pd 1.3", "Pd 1.3", "Pd 1.0", "Pd 1.0", "Pd 1.0", "Pd 1.0"], "band": [[0.0, 0.0], [0.1, 0.01], [0.4, 0.36], [1.1, 0.76], [1.4, 0.7], [1.4, 0.68], [1.5, 0.58], [1.6, 0.37], [1.7, 0.43], [2.0, 0.31], [2.4, 0.14]], "other_bands'_tops_eV": ["0.76", "0.91", "1.23 (unfinished)", "1.43 (unfinished)", "1.87 (unfinished)"], "moved_with_spin": false, "rise_in_the_cell's_pressure_from_start_to_top_GPa": 0.3}}, {"cell": 2, "took_the_site_of_a_host_atom": "Pd", "doubts": ["Some of these results are doubtful; see the notes after them."], "solution_energy_eV": {"r²SCAN": 0.09, "PBEsol": -0.07, "RPBE": 0.0}, "barrier_eV": {"r²SCAN": 0.87, "RPBE": 0.77}, "top_over_the_element_eV": {"r²SCAN": 0.96, "PBEsol": 0.92, "RPBE": 0.77}, "end_over_start_eV": {"r²SCAN": -0.07, "PBEsol": -0.09, "RPBE": -0.08}, "log10_of_the_hop's_rate_per_s": {"100 °C": {"r²SCAN": 1.2, "PBEsol": -0.5, "RPBE": 2.5, "spread": 3.0}, "400 °C": {"r²SCAN": 6.6, "PBEsol": 5.8, "RPBE": 7.4, "spread": 1.6}}, "in_r²SCAN": {"start's_distance_from_the_void_Å": 2.1, "at_the_start": {"neighbours": {"Pd": {"count": 12, "shortest_Å": 2.39, "mean_Å": 2.88}, "Si": {"count": 1, "shortest_Å": 3.07, "mean_Å": 3.07}}, "charge_e": 1.66, "volume_Å³": 13.0, "moment_μB": 0.0, "atoms_near": "Pd 1.80 -1.53 0.34; Pd 0.75 2.15 1.02; Pd -1.80 -1.67 0.89; Pd 0.15 0.67 -2.52; Pd -1.57 2.08 -0.59; Pd -1.72 0.86 1.89; Pd -2.12 -0.53 -1.62; Pd 2.63 0.89 -0.58; Si -0.08 -1.75 -2.51; Pd -0.03 -3.18 -0.53; Pd 2.60 0.11 2.20; Pd 0.56 -2.10 2.67; Pd 2.23 -1.26 -2.33; Pd 0.94 3.06 -1.61"}, "host_atoms_displaced_over_1_Å_at_the_start": {"Pd": 3, "Si": 1}, "rise_in_the_cell's_pressure_on_insertion_GPa": 2.4, "estimated_change_at_a_relaxed_volume_eV": {"solution_energy": -0.16, "barrier": -0.07}, "at_the_top": {"neighbours": {"Pd": {"count": 11, "shortest_Å": 2.4, "mean_Å": 2.76}, "Si": {"count": 1, "shortest_Å": 3.24, "mean_Å": 3.24}}, "charge_e": 1.66, "volume_Å³": 12.5, "moment_μB": 0.0}, "moving_most_across_the_top": "Si, 6.9 Å from the guest", "at_the_end": {"neighbours": {"Pd": {"count": 12, "shortest_Å": 2.55, "mean_Å": 2.83}, "Si": {"count": 1, "shortest_Å": 2.78, "mean_Å": 2.78}}, "charge_e": 1.66, "volume_Å³": 12.3, "moment_μB": 0.0}, "jump_Å": 3.28, "neighbours_left_behind": 8, "other_atoms_that_moved_over_1_Å": ["Pd 2.2", "Pd 2.1", "Pd 2.0", "Pd 1.9", "Pd 1.8", "Si 1.7", "Pd 1.2"], "band": [[0.0, 0.0], [0.3, 0.13], [0.6, 0.45], [1.3, 0.64], [1.5, 0.65], [1.6, 0.81], [1.9, 0.74], [2.2, 0.56], [2.7, 0.25], [3.1, 0.02], [3.3, -0.09]], "other_bands'_tops_eV": ["0.86", "0.90", "1.19", "1.31 (unfinished)", "1.36 (unfinished)"], "moved_with_spin": false, "rise_in_the_cell's_pressure_from_start_to_top_GPa": 0.48}, "notes_on_the_results": {"doubts": ["The motion across the top is chiefly that of other atoms, so the barrier of the hopping atom's own step may differ."]}}, {"cell": 3, "took_the_site_of_a_host_atom": "Pd", "barrier_eV": {"PBEsol": 1.28, "RPBE": 1.05}, "end_over_start_eV": {"PBEsol": 0.2, "RPBE": 0.12}, "log10_of_the_hop's_rate_per_s": {"100 °C": {"r²SCAN": -2.4, "PBEsol": -4.4, "RPBE": -1.3, "spread": 3.1}, "400 °C": {"r²SCAN": 4.6, "PBEsol": 3.6, "RPBE": 5.3, "spread": 1.7}}, "in_r²SCAN": {"start's_distance_from_the_void_Å": 2.0, "at_the_start": {"neighbours": {"Pd": {"count": 11, "shortest_Å": 2.52, "mean_Å": 2.84}, "Si": {"count": 3, "shortest_Å": 2.77, "mean_Å": 2.99}}, "charge_e": 1.65, "volume_Å³": 12.7, "moment_μB": 0.0, "atoms_near": "Pd 0.93 2.24 0.71; Pd 0.06 -1.41 -2.17; Pd -2.13 -1.47 -0.30; Pd -1.46 0.93 -2.01; Pd 1.55 -2.15 0.35; Pd 1.37 1.25 -1.97; Pd -0.66 -1.72 2.00; Si 1.50 -0.39 2.29; Pd -0.48 0.89 2.77; Si -2.50 0.20 1.64; Pd -1.85 2.43 0.70; Pd 3.07 0.46 0.50; Si -0.19 2.94 -1.25; Pd 2.80 -1.09 -1.86"}, "host_atoms_displaced_over_1_Å_at_the_start": {"Pd": 6, "Si": 3}, "rise_in_the_cell's_pressure_on_insertion_GPa": 1.99, "estimated_change_at_a_relaxed_volume_eV": {"solution_energy": -0.12, "barrier": -0.1}, "at_the_top": {"neighbours": {"Pd": {"count": 9, "shortest_Å": 2.45, "mean_Å": 2.75}, "Si": {"count": 3, "shortest_Å": 2.83, "mean_Å": 3.05}}, "charge_e": 1.68, "volume_Å³": 13.0, "moment_μB": 0.0}, "moving_most_across_the_top": "the guest", "at_the_end": {"neighbours": {"Pd": {"count": 10, "shortest_Å": 2.53, "mean_Å": 2.69}, "Si": {"count": 2, "shortest_Å": 2.98, "mean_Å": 2.99}}, "charge_e": 1.66, "volume_Å³": 12.3, "moment_μB": 0.0}, "jump_Å": 2.27, "neighbours_left_behind": 6, "other_atoms_that_moved_over_1_Å": ["Pd 1.9", "Pd 1.8", "Pd 1.3", "Pd 1.1"], "band": [[0.0, 0.0], [0.2, 0.08], [0.6, 0.08], [0.9, 0.65], [1.5], [2.0, 0.83], [2.4, 0.64], [2.5, 0.35], [2.5, 0.24], [2.4, 0.13], [2.3, 0.04]], "other_bands'_tops_eV": ["0.99", "1.10", "1.18", "1.18 (unfinished)", "1.23 (unfinished)"], "moved_with_spin": false, "rise_in_the_cell's_pressure_from_start_to_top_GPa": 0.77}}, {"cell": 3, "solution_energy_eV": {"r²SCAN": -0.85, "PBEsol": -1.08, "RPBE": -0.84}, "barrier_eV": {"r²SCAN": 1.21, "PBEsol": 1.34, "RPBE": 1.07}, "top_over_the_element_eV": {"r²SCAN": 0.35, "PBEsol": 0.25, "RPBE": 0.22}, "end_over_start_eV": {"r²SCAN": 0.95, "PBEsol": 1.17, "RPBE": 0.82}, "log10_of_the_hop's_rate_per_s": {"100 °C": {"r²SCAN": -3.4, "PBEsol": -5.2, "RPBE": -1.5, "spread": 3.7}, "400 °C": {"r²SCAN": 4.1, "PBEsol": 3.1, "RPBE": 5.1, "spread": 2.0}}, "in_r²SCAN": {"start's_distance_from_the_void_Å": 1.7, "at_the_start": {"neighbours": {"Pd": {"count": 12, "shortest_Å": 2.52, "mean_Å": 2.78}}, "charge_e": 1.66, "volume_Å³": 12.5, "moment_μB": 0.0, "atoms_near": "Pd 1.04 1.90 -1.29; Pd -1.49 1.16 1.72; Pd 1.21 0.71 2.20; Pd -0.29 -2.56 -0.45; Pd 1.49 -0.84 -2.04; Pd -1.79 1.85 -0.88; Pd 1.59 -1.85 1.31; Pd -1.10 -1.43 2.11; Pd -2.70 -0.82 -0.19; Pd -1.18 -0.90 -2.47; Pd 2.89 0.32 -0.03; Pd -0.29 3.43 0.68; Si -0.86 1.57 -3.06"}, "host_atoms_displaced_over_1_Å_at_the_start": {"Pd": 26, "Si": 12}, "rise_in_the_cell's_pressure_on_insertion_GPa": 2.27, "estimated_change_at_a_relaxed_volume_eV": {"solution_energy": -0.15, "barrier": -0.08}, "at_the_top": {"neighbours": {"Pd": {"count": 11, "shortest_Å": 2.55, "mean_Å": 2.84}, "Si": {"count": 1, "shortest_Å": 2.88, "mean_Å": 2.88}}, "charge_e": 1.66, "volume_Å³": 13.6, "moment_μB": 0.0, "atoms_near": "Pd 0.92 -0.90 2.20; Pd -0.96 2.23 0.79; Pd 1.08 0.49 -2.33; Pd -2.57 0.39 -0.50; Pd -1.74 -0.16 1.99; Pd 2.49 -1.10 0.05; Pd 0.64 -2.08 -1.69; Pd 2.28 1.43 0.95; Si -1.38 -0.35 -2.50; Pd -1.08 2.00 -2.09; Pd 1.25 2.89 -0.89; Pd 0.74 1.53 3.08"}, "moving_most_across_the_top": "the guest", "at_the_end": {"neighbours": {"Pd": {"count": 11, "shortest_Å": 2.44, "mean_Å": 2.7}, "Si": {"count": 1, "shortest_Å": 3.18, "mean_Å": 3.18}}, "charge_e": 1.67, "volume_Å³": 12.1, "moment_μB": 0.0}, "jump_Å": 2.09, "neighbours_left_behind": 5, "other_atoms_that_moved_over_1_Å": ["Pd 2.1", "Si 1.6", "Pd 1.3", "Pd 1.2", "Pd 1.1", "Pd 1.1", "Si 1.0"], "band": [[0.0, 0.0], [0.1, 0.17], [0.1, 0.28], [0.1, 0.41], [0.1, 0.38], [0.2, 0.17], [0.7, 0.75], [1.5], [1.9, 1.28], [2.0, 1.1], [2.1, 1.01]], "other_bands'_tops_eV": ["1.65", "1.84 (unfinished)", "2.08 (unfinished)", "2.08 (unfinished)", "2.11 (unfinished)"], "moved_with_spin": false, "rise_in_the_cell's_pressure_from_start_to_top_GPa": 0.53}}], "run_times": ["a search for paths on the learned potential PET-MAD-S 1.6 (101 atoms): 5,409 s on 16 vCPUs (AMD EPYC).", "r²SCAN relaxations and elastic bands in our DFT code, for a guest in a void, 13 runs (101 atoms): 41 to 103 s each on one H100.", "searches for saddles and their ends with a learned potential, and not DFT, 6 runs (101 atoms): 48 to 158 s each on one shared H100.", "searches for lower electronic states, and single points in r²SCAN, PBEsol and RPBE, in our DFT code, 8 runs (100 to 101 atoms): 32 to 95 s each on one H100.", "a search for paths on the learned potential PET-MAD-S 1.6 (101 atoms): 2,833 s on 4 vCPUs (AMD EPYC).", "r²SCAN relaxation of an element's crystal in our DFT code (1 atoms): 11 s on 8 vCPUs (AMD EPYC).", "PBEsol relaxation of an element's crystal in our DFT code (1 atoms): 8 s on 8 vCPUs (AMD EPYC).", "RPBE relaxation of an element's crystal in our DFT code (1 atoms): 9 s on 8 vCPUs (AMD EPYC).", "searches for lower electronic states, and single points in r²SCAN, PBEsol and RPBE, in our DFT code, 2 runs (100 atoms): 31 to 34 s each on one H200."]}